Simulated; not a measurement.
{"formula": "BaAgSF", "space_group": "P4/nmm", "property": "self-trapping of a carrier as a small polaron", "of": {"carrier": "electron"}, "method": {"name": "r²SCAN supercell at one k-point, searched from several distortions in PBEsol, with the carrier's self-interaction avoided by taking its energy from an orbital of the distorted, neutral cell and its forces from a run with a twentieth of it, and corrected for the cell's size", "program": "VASP 6.6.1, with our DFT code for the permittivities, and pydefect 0.10.1 for the correction", "known_error": "In 34 cases in oxides and halides, of which only three were free holes, it agreed with measurement on whether a carrier traps itself."}, "notes": ["A starting distortion around a single atom was calculated for Ag and Ba, and for no other element.", "The remaining notes are on the crystal's structure and ground state.", "r²SCAN puts Cu's and Ag's filled d levels too high, so such a compound's gap is typically 0.6 to 1.1 eV too narrow, and can close."], "values": {"trapping_energy_eV": 0.0}, "structure": {"origin_choice": 2, "cell": {"a": 4.245, "c": 9.37}, "sites": [["Ag", "2a", 0.75, 0.25, 0], ["Ba", "2c", 0.25, 0.25, 0.3339], ["S", "2c", 0.25, 0.25, 0.8239], ["F", "2b", 0.75, 0.25, 0.5]], "relaxed_in": "r²SCAN", "starting_structure": "a calculated one from the Materials Project"}, "ground_state": {"method": "r²SCAN", "program": "our DFT code", "energy_above_hull_meV_per_atom": 0, "magnetic_order": "none"}, "notes_on_the_results": {"notes": ["The supercell has 48 atoms, and its images lie 9.5 Å apart. In that cell, at one mean-value k-point, away from Γ, VASP relaxed three starting distortions with PBEsol, in which none bound the electron, and then the likeliest of them with r²SCAN. In r²SCAN, at that k-point, the undistorted cell's lowest empty orbital is 51% on S, 34% on Ag and 13% on Ba, counting only what lies within spheres about the atoms, which would miss much of it if it is s-like.", "No self-trapped electron was found. Held on and around one Ag (one with 4 S neighbours), it costs 0.28 eV more than a free electron at the conduction-band bottom, and is on the verge of spreading out. So the trapping energy is given as 0. A large polaron, wider than the cell, isn't ruled out."]}, "run_times": {"this_property": ["Our DFT code, r²SCAN single point (8 atoms, 64 k-points): 4 s on 4 vCPUs (Intel Xeon 6975P-C).", "Our DFT code, r²SCAN DFPT Γ-point phonons, permittivity and Born charges with their ground state (8 atoms, 100 k-points, further k-points of its own for the field's response): 27 s on 16 vCPUs (AMD EPYC).", "pydefect, finite-size charge corrections, 2 runs: 2 to 3 s each on 4 vCPUs (AMD EPYC)."]}}